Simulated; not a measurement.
{"series": "A vacancy of O, in a stack of amorphous Ta₂O₅ between TiN(001) electrodes with 5.2 more O per nm², by its depth", "what_changes": "its depth", "about": "These values are gathered from the members' own records, and the series may have further members that aren't given here. A pair of members is compared in the methods that have both. The methods disagree on it if two put it in opposite orders, each by more than any stated margin, and it's otherwise too close to tell if one is within that margin. Signs are counted likewise. A percentage is null where the mean size is within the margin. Agreement between methods doesn't show that they're right.", "quantities": [{"quantity": "the formation energy at the electrode's Fermi level, with atoms from their elements, in eV", "methods_and_checks": ["Plane-wave PAW DFT, with waves that fade out about a cutoff of 510 eV and end at 561, a shifted 2×2×1 k-mesh and 0.2 eV of Gaussian smearing, extrapolated to none. The meta-GGA r²SCAN relaxed all the atoms, and so did the screened hybrid HSE06 for a defect that was put over 3.5 Å into the oxide. The other values, with the meta-GGA LAK's and the GGA PBEsol's, are single points on r²SCAN's structures. Each functional's last run had a search for lower electronic states, and a free spin unless a note says otherwise. A hybrid gives the oxide the widest gap of these, and is the least suited to the metal. Against 10 measured barriers for electrons, in stacks with stoichiometric interfaces, HSE06 was 1.34 eV off on average (42% of their size), mostly too low. That failed our check, as it did no better between like cases than predicting no change. Against 8 measured barriers for electrons, in stacks with oxidised interfaces, HSE06 was 0.80 eV off on average (25% of their size), mostly too low. That failed our check, as it did no better between like cases than predicting no change. A defect's shift of the barrier had the measured sign in 9 of 9 cases in HSE06, as a median over sites, though 7 of those medians were under 0.1 eV. No formation energy or size of a shift was checked. The members also differ in their sites' own bonding. The cell is neutral, so any charge on the defect comes from the electrodes, whose Fermi level sets it. Every value is for this cell's 8.6 × 10¹³ defects per cm², with no correction to a lone defect. Inside the oxide that density favours smaller charges, lowers a positive defect's levels and raises a negative one's. No value has vibrations or temperature."], "members": [{"member": "2.0 Å from the electrode's outer plane at interface 1, where O234 had one Ta and one Ti", "HSE06": 3.79, "LAK": 4.22, "r²SCAN": 4.06, "PBEsol": 3.66}, {"member": "4.4 Å from the electrode's outer plane at interface 1, in the amorphous Ta₂O₅, where O169 had two Ta", "note": "In r²SCAN Ta224 has left its site, 3.3 Å from the electrode's outer plane at interface 1, in the amorphous Ta₂O₅, for a place 2.0 Å away and 2.2 Å from the electrode's outer plane at interface 1. So the values are of the defect together with that rearrangement. In HSE06 and r²SCAN the bonding also changed over 5 Å from the defect (O197–Ta231, Ta202–O239 and O201–Ta225), which is particular to this model, and the bands' shifts include that dipole. The barrier's shift is this form's, and not the defect's in general. In r²SCAN another form, in which no atom has left its site, is 0.96 eV higher, and at this cell's density shifts it by −0.58 eV instead of −0.33.", "HSE06": 3.93, "LAK": 4.9, "r²SCAN": 4.16}, {"member": "6.2 Å from the electrode's outer plane at interface 1, in the amorphous Ta₂O₅, where O200 had three Ta", "note": "Its charge state is +2 in HSE06, LAK and r²SCAN. In HSE06 and r²SCAN the bonding also changed over 5 Å from the defect (Ta162–O233 and O197–Ta231), which is particular to this model, and the bands' shifts include that dipole. Atoms there moved by up to 0.8 Å, so in another cell the energy could differ by half an eV or more. By a continuum model that is good to about a factor of two, with a charge of +2 its periodic copies raise the formation energy by roughly 0.1 eV, against a lone defect's between the same electrodes.", "HSE06": 2.79, "LAK": 3.2, "r²SCAN": 3.09}, {"member": "8.6 Å from the electrode's outer plane at interface 1, in the amorphous Ta₂O₅, where O241 had three Ta", "note": "Its charge state is +2 in HSE06, LAK and r²SCAN. In HSE06 and r²SCAN the bonding also changed over 5 Å from the defect (O164–Ta237 and O194–Ta224), which is particular to this model, and the bands' shifts include that dipole. By a continuum model that is good to about a factor of two, with a charge of +2 its periodic copies raise the formation energy by roughly 0.2 eV, against a lone defect's between the same electrodes.", "HSE06": 3.72, "LAK": 4.69, "r²SCAN": 4.17}, {"member": "10.5 Å from the electrode's outer plane at interface 1, in the amorphous Ta₂O₅, where O207 had two Ta", "note": "Its charge state is +2 in HSE06, LAK and r²SCAN. By a continuum model that is good to about a factor of two, with a charge of +2 its periodic copies raise the formation energy by roughly 0.2 eV, against a lone defect's between the same electrodes.", "HSE06": 4.09, "LAK": 4.29, "r²SCAN": 4.19}, {"member": "8.4 Å from the electrode's outer plane at interface 2, in the amorphous Ta₂O₅, where O161 had three Ta", "note": "Its charge state is +2 in HSE06, LAK and r²SCAN. In HSE06 and r²SCAN the bonding also changed over 5 Å from the defect (O197–Ta231, O200–Ta254 and O211–Ta217), which is particular to this model, and the bands' shifts include that dipole. By a continuum model that is good to about a factor of two, with a charge of +2 its periodic copies raise the formation energy by roughly 0.2 eV, against a lone defect's between the same electrodes.", "HSE06": 2.63, "LAK": 3.16, "r²SCAN": 2.79}, {"member": "6.8 Å from the electrode's outer plane at interface 2, in the amorphous Ta₂O₅, where O198 had two Ta", "note": "Its charge state is +2 in HSE06, LAK and r²SCAN. In HSE06 and r²SCAN the bonding also changed over 5 Å from the defect (O159–Ta240, O197–Ta231 and Ta240–O245), which is particular to this model, and the bands' shifts include that dipole. Atoms there moved by up to 0.8 Å, so in another cell the energy could differ by half an eV or more. By a continuum model that is good to about a factor of two, with a charge of +2 its periodic copies raise the formation energy by roughly 0.2 eV, against a lone defect's between the same electrodes.", "HSE06": 3.17, "LAK": 3.73, "r²SCAN": 3.37}, {"member": "4.2 Å from the electrode's outer plane at interface 2, in the amorphous Ta₂O₅, where O249 had two Ta", "note": "It's only metastable here: a relaxation in which the vacancy hopped or its surroundings rebonded gave a lower formation energy, of about 5.56 eV in r²SCAN.", "HSE06": 5.78, "LAK": 5.78, "r²SCAN": 5.95}, {"member": "1.9 Å from the electrode's outer plane at interface 2, where O282 had one Ta and one Ti", "note": "It's only metastable here: a relaxation in which the vacancy hopped or its surroundings rebonded gave a lower formation energy, of about 3.06 eV in r²SCAN.", "HSE06": 2.9, "LAK": 3.45, "r²SCAN": 3.18, "PBEsol": 2.75}], "agreement": {"margin": 0.05, "all methods": {"on_each_member's_sign": {"agree": 9, "disagree": 0}, "on_each_pair's_order": {"agree": 31, "disagree": 3, "too_close_to_tell": 2}}, "LAK against HSE06": {"on_each_member's_sign": {"agree": 9, "disagree": 0}, "on_each_pair's_order": {"agree": 32, "disagree": 3, "too_close_to_tell": 1}, "mean_difference": 0.513, "mean_absolute_difference_as_percent_of_the_mean_size": 14.1, "mean_absolute_difference_in_changes_between_members_as_percent_of_their_mean_size": 34.5}, "r²SCAN against HSE06": {"on_each_member's_sign": {"agree": 9, "disagree": 0}, "on_each_pair's_order": {"agree": 32, "disagree": 1, "too_close_to_tell": 3}, "mean_difference": 0.24, "mean_absolute_difference_as_percent_of_the_mean_size": 6.6, "mean_absolute_difference_in_changes_between_members_as_percent_of_their_mean_size": 11.0}, "PBEsol against HSE06": {"on_each_member's_sign": {"agree": 2, "disagree": 0}, "on_each_pair's_order": {"agree": 1, "disagree": 0}, "mean_difference": -0.14, "mean_absolute_difference_as_percent_of_the_mean_size": 4.2, "mean_absolute_difference_in_changes_between_members_as_percent_of_their_mean_size": 2.2}}}, {"quantity": "the shift of the electron barrier at the nearer interface, in eV", "methods_and_checks": ["Plane-wave PAW DFT, with waves that fade out about a cutoff of 510 eV and end at 561, a shifted 2×2×1 k-mesh and 0.2 eV of Gaussian smearing, extrapolated to none. The meta-GGA r²SCAN relaxed all the atoms, and so did the screened hybrid HSE06 for a defect that was put over 3.5 Å into the oxide. The other values, with the meta-GGA LAK's and the GGA PBEsol's, are single points on r²SCAN's structures. Each functional's last run had a search for lower electronic states, and a free spin unless a note says otherwise. A hybrid gives the oxide the widest gap of these, and is the least suited to the metal. Against 10 measured barriers for electrons, in stacks with stoichiometric interfaces, HSE06 was 1.34 eV off on average (42% of their size), mostly too low. That failed our check, as it did no better between like cases than predicting no change. Against 8 measured barriers for electrons, in stacks with oxidised interfaces, HSE06 was 0.80 eV off on average (25% of their size), mostly too low. That failed our check, as it did no better between like cases than predicting no change. A defect's shift of the barrier had the measured sign in 9 of 9 cases in HSE06, as a median over sites, though 7 of those medians were under 0.1 eV. No formation energy or size of a shift was checked. The members also differ in their sites' own bonding. The cell is neutral, so any charge on the defect comes from the electrodes, whose Fermi level sets it. Every value is for this cell's 8.6 × 10¹³ defects per cm², with no correction to a lone defect. Inside the oxide that density favours smaller charges, lowers a positive defect's levels and raises a negative one's. No value has vibrations or temperature."], "members": [{"member": "2.0 Å from the electrode's outer plane at interface 1, where O234 had one Ta and one Ti", "HSE06": -0.04, "LAK": -0.03, "r²SCAN": -0.02, "PBEsol": 0.01}, {"member": "4.4 Å from the electrode's outer plane at interface 1, in the amorphous Ta₂O₅, where O169 had two Ta", "note": "In r²SCAN Ta224 has left its site, 3.3 Å from the electrode's outer plane at interface 1, in the amorphous Ta₂O₅, for a place 2.0 Å away and 2.2 Å from the electrode's outer plane at interface 1. So the values are of the defect together with that rearrangement. In HSE06 and r²SCAN the bonding also changed over 5 Å from the defect (O197–Ta231, Ta202–O239 and O201–Ta225), which is particular to this model, and the bands' shifts include that dipole. The barrier's shift is this form's, and not the defect's in general. In r²SCAN another form, in which no atom has left its site, is 0.96 eV higher, and at this cell's density shifts it by −0.58 eV instead of −0.33.", "HSE06": -0.18, "LAK": -0.34, "r²SCAN": -0.33}, {"member": "4.2 Å from the electrode's outer plane at interface 2, in the amorphous Ta₂O₅, where O249 had two Ta", "note": "It's only metastable here: a relaxation in which the vacancy hopped or its surroundings rebonded gave a lower formation energy, of about 5.56 eV in r²SCAN.", "HSE06": 0.02, "LAK": 0.02, "r²SCAN": 0.01}, {"member": "1.9 Å from the electrode's outer plane at interface 2, where O282 had one Ta and one Ti", "note": "It's only metastable here: a relaxation in which the vacancy hopped or its surroundings rebonded gave a lower formation energy, of about 3.06 eV in r²SCAN.", "HSE06": -0.26, "LAK": -0.24, "r²SCAN": -0.23, "PBEsol": -0.2}], "agreement": {"margin": 0.02, "all methods": {"on_each_member's_sign": {"agree": 2, "disagree": 0, "too_close_to_tell": 2}, "on_each_pair's_order": {"agree": 5, "disagree": 1}}, "LAK against HSE06": {"on_each_member's_sign": {"agree": 3, "disagree": 0, "too_close_to_tell": 1}, "on_each_pair's_order": {"agree": 5, "disagree": 1}, "mean_difference": -0.0325, "mean_absolute_difference_as_percent_of_the_mean_size": 38.0, "mean_absolute_difference_in_changes_between_members_as_percent_of_their_mean_size": 56.1}, "r²SCAN against HSE06": {"on_each_member's_sign": {"agree": 2, "disagree": 0, "too_close_to_tell": 2}, "on_each_pair's_order": {"agree": 5, "disagree": 1}, "mean_difference": -0.0275, "mean_absolute_difference_as_percent_of_the_mean_size": 42.0, "mean_absolute_difference_in_changes_between_members_as_percent_of_their_mean_size": 58.2}, "PBEsol against HSE06": {"on_each_member's_sign": {"agree": 1, "disagree": 0, "too_close_to_tell": 1}, "on_each_pair's_order": {"agree": 1, "disagree": 0}, "mean_difference": 0.055, "mean_absolute_difference_as_percent_of_the_mean_size": 36.7, "mean_absolute_difference_in_changes_between_members_as_percent_of_their_mean_size": 4.5}}}]}